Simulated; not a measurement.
{"formula": "SrAuGa2Ge", "space_group": "Imm2", "property": "electric field gradients and quadrupole couplings", "method": {"name": "r²SCAN", "program": "dft", "known_error": "These runs use's own PAW data, which differ from the ground state's."}, "notes": ["The gradients are for atoms at rest. Vzz is the tensor's principal value of largest size. A coupling is the size of eQVzz/h, for the isotope's tabulated quadrupole moment Q (Stone, IAEA, INDC(NDS)-0833, 2021). A site's number counts its element's sites in the structure's order.", "Spin–orbit coupling is left out, which can move the gradients at and beside Au. In our tests it moved some heavy elements' by next to nothing, and Bi's in Bi₂Se₃ by over half."], "caution": "Some of these results are doubtful; see the notes after them.", "values": {"sites": {"Sr": {"Vzz_1e21_V_per_m2": 3.08, "asymmetry": 0.01, "isotope": "87Sr", "quadrupole_coupling_size_MHz": 22.7, "highest_NQR_line_MHz": 3.78}, "Au": {"Vzz_1e21_V_per_m2": -6.63, "asymmetry": 0.87, "Vzz_axis": "along c (towards a neighbouring Ga)", "isotope": "197Au", "quadrupole_coupling_size_MHz": 87.7, "highest_NQR_line_MHz": 49.1}, "Ga1": {"Vzz_1e21_V_per_m2": -4.08, "asymmetry": 0.31, "isotope": "69Ga", "quadrupole_coupling_size_MHz": 16.9, "highest_NQR_line_MHz": 8.57}, "Ga2": {"Vzz_1e21_V_per_m2": -7.2, "asymmetry": 0.45, "isotope": "69Ga", "quadrupole_coupling_size_MHz": 29.8, "highest_NQR_line_MHz": 15.4}, "Ge": {"Vzz_1e21_V_per_m2": -7.42, "asymmetry": 0.15, "isotope": "73Ge", "quadrupole_coupling_size_MHz": 35.1, "highest_NQR_line_MHz": 5.85}}}, "structure": {"cell": {"a": 4.42, "b": 4.508, "c": 10.748}, "sites": [["Sr", "2a", 0, 0, 0], ["Au", "2a", 0, 0, 0.3772], ["Ga", "2a", 0, 0, 0.6136], ["Ga", "2b", 0, 0.5, 0.7475], ["Ge", "2b", 0, 0.5, 0.249]], "relaxed_in": "r²SCAN", "starting_structure": "a calculated one from the Alexandria database"}, "ground_state": {"method": "r²SCAN", "program": "dft", "energy_above_hull_meV_per_atom": 25, "magnetic_order": "none"}, "notes_on_the_results": {"notes": ["At Au, a coarser mesh of k-points changes the gradient by 10%.", "By Löwdin's projections in the DFT code, Au's d orbitals hold 9.54 electrons, and dxy + dx²−y² − (dxz + dyz)/2 − dz² is −0.01, with z along the axis of Vzz. These counts move charge from anions to cations, so they compare only between sites with like neighbours, and to about 0.03 electron. A positive imbalance makes Vzz more positive, but uneven p orbitals, which aren't counted, often outweigh it.", "The gradient at Au is less sure than the known error says. Those of linear gold(I) were 11 to 38% too small, and those of square-planar gold(III) up to 1.9 mm/s off, most of all where the measured one is near zero.", "At Sr, Ga1, Ga2 and Ge, a coarser mesh of k-points may change the gradient by up to a quarter, or by 0.04 × 10²¹ V/m² where it is small.", "Where the asymmetry is near 1, Vzz's sign and axis say little."]}, "run_times": {"this_property": ["r²SCAN single point with electric field gradients (5 atoms, 3,840 k-points): 1.9 min on 4 vCPUs (Intel Xeon).", "r²SCAN single point with electric field gradients on a coarser k-mesh as a check (5 atoms, 1,728 k-points): 67 s on 4 vCPUs (Intel Xeon).", "r²SCAN single point (5 atoms, 864 k-points): 39 s on 4 vCPUs (AMD EPYC).", "Together these used 15 vCPU-minutes."]}}